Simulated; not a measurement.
{"material": "Bi(0001) on LaInO₃(001) (orthorhombic perovskite structure)", "family": "metal films on oxides and halides", "design": {"metal": "Bi(0001)", "substrate": "LaInO3(001)"}, "interface": "Bi(0001) on LaInO₃(001) (orthorhombic perovskite structure)", "metal_structure": "α-arsenic", "model": "A clean film on a clean face, at 0 K. It is strained to a common cell with at least six of its atoms to a layer, and never to a smaller one or a multiple of that, even where the two lattices match, so it usually meets the face at many different sites. The work of adhesion is the work to part them, or twice the metal's surface energy if that is less. The contact angle follows from it by the Young–Dupré equation.", "method": "r²SCAN+rVV10 with PAW at 450 eV, in the DFT code. The learned potential PET-MAD searched for the face's reconstruction and the film's placing, and DFT relaxed the lowest that it found, with the ceramic's lower half held and the film's outer layers rigid. There is no dipole correction. Each material's crystal and surface energy, and an insulator's band edges, were calculated once beforehand, and aren't among this design's timed runs.", "check_against_measurements": {"summary": "The work of adhesion was compared with published wetting, mostly read at second hand (Harding 1970, Ogino 1973, Li 1992, Gladkikh 2015, and others). Nearly all is of liquid drops, whose works were divided by 0.78, the median ratio of the liquids' measured tensions to the calculated surface energies. On 46 pairs, changes were 0.73 J/m² off, against 0.84 for predicting none, but changes of substrate alone were no better than predicting none, and Fe, Co and Ni on silica came out about 1 J/m² too low. So the least change is supported only for a change of metal. A single contact angle, fitted to all pairs, does better, at 0.60. Pairs that reacted in the laboratory were left out, though some are allowed here, such as Ti on MgO. The angle was not scored, and the height and the barrier are unchecked. Three pairs that were found later, on Y₂O₃ and BaTiO₃, were missed by 0.4 to 0.6 J/m², and leave those figures nearly as they are. Only 16 of the listed crystals were compared, so the rest are unchecked, as are films of Sb, Bi and compounds.", "properties": {"work of adhesion": {"bar": "missed, with an error in a change of 0.73 J/m² where at most 0.45 was allowed, and 73% of signs right where 80% were needed", "least_change_taken_as_resolved": "0.8 J/m²"}}, "failed": {"a work of adhesion's change between two substrates": "an error in a change of 0.68 J/m², against a bar of 0.45 and 0.60 for predicting no change"}}, "warnings": ["There is no spin–orbit coupling, which weakens the bonds of metallic bismuth, and lowers the conduction edge of a compound of lead or bismuth."], "work_of_adhesion_J_per_m2": 0.46, "work_to_part_J_per_m2": 0.46, "work_to_part_before_sides_relax_J_per_m2": 0.52, "work_to_part_by_PET_MAD_J_per_m2": 0.24, "given_back_as_sides_relax_J_per_m2": {"film": 0.02, "ceramic": 0.04}, "contact_angle_degrees": 62, "metal_surface_energy_J_per_m2": 0.31, "ceramic_surface_energy_mean_of_both_faces_J_per_m2": 1.44, "first_layer_above_highest_ceramic_atom_angstrom": 2.41, "first_layer_to_nearest_ceramic_atom": {"Bi–O": {"least_angstrom": 2.46, "mean_angstrom": 2.98, "film_atoms": 8, "film_atoms_near_the_least": 3, "near_means_within_angstrom": 0.35}, "Bi–La": {"least_angstrom": 3.62, "mean_angstrom": 4.0, "film_atoms": 8, "film_atoms_near_the_least": 4, "near_means_within_angstrom": 0.35}, "Bi–In": {"least_angstrom": 3.32, "mean_angstrom": 3.74, "film_atoms": 8, "film_atoms_near_the_least": 5, "near_means_within_angstrom": 0.35}}, "in_the_top_angstrom_of_a_cell_of_the_bare_face": "3 O, 2 La and 2 In", "area_angstrom2": 146.3, "film_principal_strains": [0.0497, -0.0155], "angle_as_laid_between_film_shortest_in_plane_bond_and_face_shortest_repeat_degrees": 0.0, "k_mesh": [3, 2, 1], "electron_barrier_with_HSE06_edges_eV": 2.02, "ceramic_HSE06_gap_on_its_mesh_eV": 4.39, "barrier_range_over_the_middle_atoms_eV": 0.41, "barrier_definition": "The bulk's HSE06 conduction edge, lined up on the electrostatic potential at the slab's middle atoms, less the slab's r²SCAN+rVV10 Fermi level. The range is the span of those atoms' line-ups. That span is between single sites of a thin, relaxed slab, and isn't the mean's error. In 173 test designs the innermost atoms alone moved the mean by at most about 0.25 eV.", "bulk_HSE06_and_r2SCAN_edges_seconds_on_16_CPUs": 162, "crystals": ["LaInO₃ is indexed in Pnma, with a = 5.934 Å, b = 8.219 Å, c = 5.718 Å, as DFT relaxed it. It started from the Crystallography Open Database's entry 2013696, which PET-MAD relaxed first.", "Bi is indexed in R-3m, with a = 4.521 Å, c = 12.034 Å, as DFT relaxed it. It started from the Crystallography Open Database's entry 9009658, which PET-MAD relaxed first."], "structure_relaxed_by_PET_MAD": {"cell_angstrom": [[0.0, 8.219, 0.0], [-17.803, 0.0, 0.0], [0.0, 0.0, 33.486]], "elements": ["O", "O", "O", "O", "O", "O", "O", "O", "O", "La", "La", "La", "In", "In", "In", "In", "In", "In", "La", "La", "La", "O", "O", "O", "O", "O", "O", "O", "O", "O", "O", "O", "O", "O", "O", "O", "O", "O", "O", "La", "La", "La", "In", "In", "In", "In", "In", "In", "La", "La", "La", "O", "O", "O", "O", "O", "O", "O", "O", "O", "O", "O", "O", "O", "O", "O", "O", "O", "O", "La", "La", "La", "In", "In", "In", "In", "In", "In", "La", "La", "La", "O", "O", "O", "O", "O", "O", "O", "O", "O", "O", "O", "O", "O", "O", "O", "O", "O", "O", "La", "La", "La", "In", "In", "In", "In", "In", "In", "La", "La", "La", "O", "O", "O", "O", "O", "O", "O", "O", "O", "Bi", "Bi", "Bi", "Bi", "Bi", "Bi", "Bi", "Bi", "Bi", "Bi", "Bi", "Bi", "Bi", "Bi", "Bi", "Bi", "Bi", "Bi", "Bi", "Bi", "Bi", "Bi", "Bi", "Bi", "Bi", "Bi", "Bi", "Bi", "Bi", "Bi", "Bi", "Bi", "Bi", "Bi", "Bi", "Bi", "Bi", "Bi", "Bi", "Bi", "Bi", "Bi", "Bi", "Bi", "Bi", "Bi", "Bi", "Bi"], "positions_angstrom": [[-8.086, 4.197, 5.5], [-2.152, 4.197, 5.5], [-14.02, 4.197, 5.5], [-8.086, 8.13, 5.5], [-2.152, 8.13, 5.5], [-14.02, 8.13, 5.5], [-5.62, 2.054, 5.646], [-17.489, 2.054, 5.646], [-11.554, 2.054, 5.646], [-9.125, 6.163, 6.271], [-3.191, 6.163, 6.271], [-15.06, 6.163, 6.271], [-12.121, 0.082, 6.353], [-6.187, 0.082, 6.353], [-0.253, 0.082, 6.353], [-12.121, 4.025, 6.353], [-6.187, 4.025, 6.353], [-0.253, 4.025, 6.353], [-9.175, 2.054, 6.011], [-3.24, 2.054, 6.011], [-15.109, 2.054, 6.011], [-11.597, 6.164, 6.522], [-5.663, 6.164, 6.522], [-17.531, 6.164, 6.522], [-10.206, 3.704, 7.445], [-4.272, 3.704, 7.445], [-16.14, 3.704, 7.445], [-10.206, 0.404, 7.445], [-4.272, 0.404, 7.445], [-16.141, 0.404, 7.445], [-7.026, 3.756, 8.256], [-1.091, 3.756, 8.256], [-12.96, 3.756, 8.256], [-7.026, 0.353, 8.255], [-1.092, 0.353, 8.255], [-12.96, 0.353, 8.255], [-8.638, 6.164, 8.518], [-2.704, 6.164, 8.518], [-14.572, 6.164, 8.518], [-11.576, 2.054, 9.151], [-5.642, 2.054, 9.151], [-17.511, 2.054, 9.151], [-8.923, 0.009, 9.166], [-2.988, 0.009, 9.166], [-14.857, 0.009, 9.166], [-8.922, 4.099, 9.167], [-2.988, 4.099, 9.167], [-14.857, 4.099, 9.167], [-6.223, 6.164, 9.259], [-0.289, 6.164, 9.259], [-12.158, 6.164, 9.259], [-9.187, 2.054, 9.793], [-3.253, 2.054, 9.793], [-15.122, 2.054, 9.793], [-10.692, 4.597, 10.318], [-4.758, 4.597, 10.318], [-16.626, 4.597, 10.318], [-10.692, 7.732, 10.318], [-4.758, 7.732, 10.318], [-16.626, 7.732, 10.318], [-7.699, 4.639, 10.921], [-1.771, 4.637, 10.929], [-13.642, 4.638, 10.933], [-7.7, 7.678, 10.919], [-1.767, 7.683, 10.925], [-13.646, 7.693, 10.934], [-6.224, 2.054, 11.46], [-0.304, 2.051, 11.466], [-12.166, 2.05, 11.454], [-9.213, 6.158, 11.995], [-3.284, 6.161, 11.997], [-15.145, 6.165, 11.999], [-11.89, 0.013, 12.099], [-5.96, 0.002, 12.097], [-0.011, 0.007, 12.085], [-11.884, 4.09, 12.1], [-5.947, 4.095, 12.088], [-0.027, 4.099, 12.097], [-8.601, 2.061, 12.106], [-2.677, 2.055, 12.106], [-14.533, 2.049, 12.116], [-11.628, 6.165, 12.762], [-5.682, 6.155, 12.769], [-17.546, 6.162, 12.767], [-9.952, 3.788, 12.978], [-4.013, 3.78, 12.985], [-15.922, 3.759, 13.003], [-9.964, 0.332, 12.964], [-4.034, 0.338, 12.979], [-15.897, 0.338, 13.0], [-7.201, 3.7, 13.839], [-1.225, 3.698, 13.885], [-13.115, 3.663, 13.851], [-7.192, 0.424, 13.837], [-1.243, 0.368, 13.855], [-13.138, 0.431, 13.866], [-8.679, 6.171, 14.615], [-2.743, 6.165, 14.611], [-14.594, 6.14, 14.614], [-12.222, 2.048, 15.401], [-6.277, 2.07, 15.321], [-0.314, 1.981, 15.319], [-9.151, 0.064, 14.874], [-3.218, 0.054, 14.891], [-15.06, 0.064, 14.926], [-9.133, 4.033, 14.912], [-3.198, 4.025, 14.922], [-15.061, 4.049, 14.884], [-6.216, 6.086, 15.002], [-0.31, 6.208, 14.98], [-12.138, 6.156, 14.994], [-8.667, 2.031, 15.595], [-2.72, 2.014, 15.567], [-14.634, 2.106, 15.627], [-11.014, 4.185, 15.779], [-5.119, 4.164, 15.761], [-16.946, 4.248, 15.891], [-11.055, 8.1, 15.782], [-5.091, 8.037, 15.803], [-16.958, 8.082, 15.768], [-5.363, 8.599, 18.312], [-3.098, 12.573, 18.237], [-9.69, 8.523, 18.208], [-7.656, 12.627, 18.259], [-14.272, 8.345, 18.2], [-12.159, 12.774, 18.276], [-18.866, 8.462, 18.296], [-16.389, 12.605, 18.215], [-7.624, 10.009, 19.942], [-5.357, 14.046, 19.714], [-12.046, 9.919, 19.606], [-9.844, 14.081, 19.79], [-16.498, 9.825, 19.666], [-14.238, 14.11, 20.062], [-3.141, 9.963, 19.922], [-18.671, 13.962, 19.776], [-5.381, 11.493, 22.362], [-3.155, 7.384, 22.362], [-9.831, 11.493, 22.362], [-7.606, 7.384, 22.362], [-14.282, 11.493, 22.362], [-12.057, 7.384, 22.362], [-18.733, 11.493, 22.362], [-16.507, 7.384, 22.362], [-5.381, 8.754, 23.975], [-3.155, 12.863, 23.975], [-9.831, 8.754, 23.975], [-7.606, 12.863, 23.975], [-14.282, 8.754, 23.975], [-12.057, 12.863, 23.975], [-18.733, 8.754, 23.975], [-16.507, 12.863, 23.975], [-7.606, 10.123, 26.373], [-5.381, 14.233, 26.373], [-12.057, 10.123, 26.373], [-9.831, 14.233, 26.373], [-16.507, 10.123, 26.373], [-14.282, 14.233, 26.373], [-3.155, 10.123, 26.373], [-18.733, 14.233, 26.373], [-5.381, 11.493, 27.986], [-3.155, 7.384, 27.986], [-9.831, 11.493, 27.986], [-7.606, 7.384, 27.986], [-14.282, 11.493, 27.986], [-12.057, 7.384, 27.986], [-18.733, 11.493, 27.986], [-16.507, 7.384, 27.986]]}, "structure_relaxed_by_DFT": {"cell_angstrom": [[0.0, 8.219, 0.0], [-17.803, 0.0, 0.0], [0.0, 0.0, 33.486]], "elements": ["O", "O", "O", "O", "O", "O", "O", "O", "O", "La", "La", "La", "In", "In", "In", "In", "In", "In", "La", "La", "La", "O", "O", "O", "O", "O", "O", "O", "O", "O", "O", "O", "O", "O", "O", "O", "O", "O", "O", "La", "La", "La", "In", "In", "In", "In", "In", "In", "La", "La", "La", "O", "O", "O", "O", "O", "O", "O", "O", "O", "O", "O", "O", "O", "O", "O", "O", "O", "O", "La", "La", "La", "In", "In", "In", "In", "In", "In", "La", "La", "La", "O", "O", "O", "O", "O", "O", "O", "O", "O", "O", "O", "O", "O", "O", "O", "O", "O", "O", "La", "La", "La", "In", "In", "In", "In", "In", "In", "La", "La", "La", "O", "O", "O", "O", "O", "O", "O", "O", "O", "Bi", "Bi", "Bi", "Bi", "Bi", "Bi", "Bi", "Bi", "Bi", "Bi", "Bi", "Bi", "Bi", "Bi", "Bi", "Bi", "Bi", "Bi", "Bi", "Bi", "Bi", "Bi", "Bi", "Bi", "Bi", "Bi", "Bi", "Bi", "Bi", "Bi", "Bi", "Bi", "Bi", "Bi", "Bi", "Bi", "Bi", "Bi", "Bi", "Bi", "Bi", "Bi", "Bi", "Bi", "Bi", "Bi", "Bi", "Bi"], "positions_angstrom": [[-8.086, 4.197, 5.5], [-2.152, 4.197, 5.5], [-14.02, 4.197, 5.5], [-8.086, 8.13, 5.5], [-2.152, 8.13, 5.5], [-14.02, 8.13, 5.5], [-5.62, 2.054, 5.646], [-17.489, 2.054, 5.646], [-11.554, 2.054, 5.646], [-9.125, 6.163, 6.271], [-3.191, 6.163, 6.271], [-15.06, 6.163, 6.271], [-12.121, 0.082, 6.353], [-6.187, 0.082, 6.353], [-0.253, 0.082, 6.353], [-12.121, 4.025, 6.353], [-6.187, 4.025, 6.353], [-0.253, 4.025, 6.353], [-9.175, 2.054, 6.011], [-3.24, 2.054, 6.011], [-15.109, 2.054, 6.011], [-11.597, 6.164, 6.522], [-5.663, 6.164, 6.522], [-17.531, 6.164, 6.522], [-10.206, 3.704, 7.445], [-4.272, 3.704, 7.445], [-16.14, 3.704, 7.445], [-10.206, 0.404, 7.445], [-4.272, 0.404, 7.445], [-16.141, 0.404, 7.445], [-7.026, 3.756, 8.256], [-1.091, 3.756, 8.256], [-12.96, 3.756, 8.256], [-7.026, 0.353, 8.255], [-1.092, 0.353, 8.255], [-12.96, 0.353, 8.255], [-8.638, 6.164, 8.518], [-2.704, 6.164, 8.518], [-14.572, 6.164, 8.518], [-11.576, 2.054, 9.151], [-5.642, 2.054, 9.151], [-17.511, 2.054, 9.151], [-8.923, 0.009, 9.166], [-2.988, 0.009, 9.166], [-14.857, 0.009, 9.166], [-8.922, 4.099, 9.167], [-2.988, 4.099, 9.167], [-14.857, 4.099, 9.167], [-6.223, 6.164, 9.259], [-0.289, 6.164, 9.259], [-12.158, 6.164, 9.259], [-9.187, 2.054, 9.793], [-3.253, 2.054, 9.793], [-15.122, 2.054, 9.793], [-10.692, 4.597, 10.318], [-4.758, 4.597, 10.318], [-16.626, 4.597, 10.318], [-10.692, 7.732, 10.318], [-4.758, 7.732, 10.318], [-16.626, 7.732, 10.318], [-7.711, 4.637, 10.923], [-1.781, 4.643, 10.924], [-13.648, 4.645, 10.927], [-7.704, 7.673, 10.913], [-1.774, 7.682, 10.919], [-13.654, 7.694, 10.93], [-6.233, 2.059, 11.455], [-0.308, 2.054, 11.458], [-12.172, 2.054, 11.45], [-9.2, 6.161, 11.988], [-3.271, 6.167, 11.991], [-15.13, 6.167, 11.992], [-11.897, 0.014, 12.084], [-5.964, 0.007, 12.087], [-0.018, 0.008, 12.072], [-11.887, 4.096, 12.088], [-5.953, 4.101, 12.078], [-0.031, 4.103, 12.081], [-8.62, 2.072, 12.11], [-2.693, 2.058, 12.11], [-14.554, 2.05, 12.118], [-11.635, 6.169, 12.743], [-5.69, 6.162, 12.753], [-17.55, 6.164, 12.743], [-9.977, 3.784, 13.003], [-4.052, 3.765, 13.006], [-15.95, 3.744, 13.019], [-9.997, 0.355, 12.981], [-4.06, 0.357, 12.997], [-15.934, 0.362, 13.026], [-7.224, 3.72, 13.822], [-1.276, 3.693, 13.824], [-13.152, 3.668, 13.806], [-7.237, 0.458, 13.786], [-1.278, 0.372, 13.813], [-13.169, 0.427, 13.827], [-8.66, 6.182, 14.639], [-2.739, 6.166, 14.64], [-14.581, 6.146, 14.636], [-12.206, 2.054, 15.311], [-6.259, 2.074, 15.25], [-0.282, 2.008, 15.219], [-9.152, 0.069, 14.867], [-3.223, 0.06, 14.895], [-15.075, 0.062, 14.929], [-9.145, 4.048, 14.924], [-3.205, 4.026, 14.914], [-15.076, 4.056, 14.883], [-6.208, 6.088, 14.984], [-0.307, 6.209, 14.956], [-12.135, 6.175, 14.969], [-8.669, 2.041, 15.592], [-2.696, 2.025, 15.56], [-14.624, 2.104, 15.61], [-11.044, 4.203, 15.769], [-5.13, 4.158, 15.77], [-16.991, 4.231, 15.837], [-11.07, 8.123, 15.77], [-5.121, 8.068, 15.766], [-16.982, 8.086, 15.767], [-5.388, 8.562, 18.358], [-3.128, 12.586, 18.216], [-9.7, 8.516, 18.198], [-7.662, 12.623, 18.231], [-14.29, 8.387, 18.206], [-12.183, 12.708, 18.312], [-18.877, 8.451, 18.274], [-16.385, 12.621, 18.217], [-7.637, 10.008, 19.955], [-5.384, 13.991, 19.776], [-12.04, 9.874, 19.69], [-9.86, 14.044, 19.807], [-16.54, 9.823, 19.704], [-14.279, 14.119, 20.048], [-3.144, 9.968, 19.926], [-18.69, 13.962, 19.806], [-5.38, 11.499, 22.259], [-3.155, 7.39, 22.259], [-9.831, 11.499, 22.259], [-7.605, 7.39, 22.259], [-14.282, 11.499, 22.259], [-12.056, 7.39, 22.259], [-18.732, 11.499, 22.259], [-16.507, 7.39, 22.259], [-5.38, 8.759, 23.872], [-3.155, 12.869, 23.872], [-9.831, 8.759, 23.872], [-7.605, 12.869, 23.872], [-14.282, 8.759, 23.872], [-12.056, 12.869, 23.872], [-18.732, 8.759, 23.872], [-16.507, 12.869, 23.872], [-7.605, 10.129, 26.27], [-5.38, 14.239, 26.27], [-12.056, 10.129, 26.27], [-9.831, 14.239, 26.27], [-16.507, 10.129, 26.27], [-14.282, 14.239, 26.27], [-3.155, 10.129, 26.27], [-18.732, 14.239, 26.27], [-5.38, 11.499, 27.883], [-3.155, 7.39, 27.883], [-9.831, 11.499, 27.883], [-7.605, 7.39, 27.883], [-14.282, 11.499, 27.883], [-12.056, 7.39, 27.883], [-18.732, 11.499, 27.883], [-16.507, 7.39, 27.883]]}, "run_times": ["search of a film's placings with PET-MAD (168 atoms): 121 s on 16 vCPUs (AMD EPYC).", "r²SCAN+rVV10 relaxation of a slab, 5 runs (48 to 168 atoms): 56 to 680 s each on 16 vCPUs (AMD EPYC).", "r²SCAN+rVV10 levels of a slab (168 atoms): 175 s on 16 vCPUs (AMD EPYC)."]}